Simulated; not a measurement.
{"series": "Core levels of the products of the adsorption of the hydrides of Si, P, S and Cl on bare GaN(10-10)", "what_changes": "the element", "about": "These values are gathered from the members' own records, and the series may have further members that aren't given here. A pair of members is compared in the methods that have both. The methods disagree on it if two put it in opposite orders, each by more than any stated margin, and it's otherwise too close to tell if one is within that margin. Signs are counted likewise. A percentage is null where the mean size is within the margin. Agreement between methods doesn't show that they're right.", "quantities": [{"quantity": "shift of the named atom's line from the free molecule's, in eV", "methods_and_checks": ["Plane-wave PAW DFT in VASP 6.6.1, as the difference of total energies with and without a core hole, corrected on a surface for the hole's periodic images. Each functional takes the same structure, which r²SCAN+rVV10 in our DFT code relaxed, mostly from a learned potential's proposal. Each element's binding energies are tied to one measured line, so the functionals' agreement on their size shows little, and it's their changes between members that test them. The runs have a frozen core, and on our test molecules r²SCAN's 2p shifts of Al, Si, P and S were on average 6 to 7% larger than all-electron PySCF's, by up to 0.6 eV, and some metals' were off by as large a share or more. A small shift whose initial- and final-state parts nearly cancel can be off by a larger one. A member with unlike atoms of an element gives the sort that its note names. Unless the quantity names an element, that atom can be of another element from one member to the next, as the one that binds comes first. Outside metals each face has its own zero, its vacuum level, so a change of binding energy between faces includes that of their potentials, and spectra wouldn't show it as it stands. Members can differ in their site and coverage, and their own records have the known errors."], "members": [{"member": "SiH4", "note": "2p3/2 of Si in SiH3, bonded to 3 H, and to N of the surface; counted from free SiH4's Si bonded to 4 H; its sort is unchecked against measurements", "r²SCAN": -0.93, "HSE06": -0.9, "PBEsol": -0.99}, {"member": "H2S", "note": "2p3/2 of S in SH, bonded to H, and to Ga of the surface; counted from free H2S's S bonded to 2 H; its sort is unchecked against measurements", "r²SCAN": -3.22, "HSE06": -3.26, "PBEsol": -3.15}, {"member": "HCl", "note": "2p3/2 of Cl, bonded to Ga of the surface; counted from free HCl's Cl bonded to H; its sort is unchecked against measurements", "r²SCAN": -4.04, "HSE06": -4.08, "PBEsol": -3.98}], "agreement": {"margin": 0.1, "all methods": {"on_each_member's_sign": {"agree": 3, "disagree": 0}, "on_each_pair's_order": {"agree": 3, "disagree": 0}}, "HSE06 against r²SCAN": {"on_each_member's_sign": {"agree": 3, "disagree": 0}, "on_each_pair's_order": {"agree": 3, "disagree": 0}, "mean_difference": -0.0167, "mean_absolute_difference_as_percent_of_the_mean_size": 1.3, "mean_absolute_difference_in_changes_between_members_as_percent_of_their_mean_size": 2.3}, "PBEsol against r²SCAN": {"on_each_member's_sign": {"agree": 3, "disagree": 0}, "on_each_pair's_order": {"agree": 3, "disagree": 0}, "mean_difference": 0.0233, "mean_absolute_difference_as_percent_of_the_mean_size": 2.3, "mean_absolute_difference_in_changes_between_members_as_percent_of_their_mean_size": 4.2}}}, {"quantity": "shift from the substrate's own line, of a surface atom that the species has changed, in eV", "methods_and_checks": ["Plane-wave PAW DFT in VASP 6.6.1, as the difference of total energies with and without a core hole, corrected on a surface for the hole's periodic images. Each functional takes the same structure, which r²SCAN+rVV10 in our DFT code relaxed, mostly from a learned potential's proposal. Each element's binding energies are tied to one measured line, so the functionals' agreement on their size shows little, and it's their changes between members that test them. The runs have a frozen core, and on our test molecules r²SCAN's 2p shifts of Al, Si, P and S were on average 6 to 7% larger than all-electron PySCF's, by up to 0.6 eV, and some metals' were off by as large a share or more. A small shift whose initial- and final-state parts nearly cancel can be off by a larger one. A member with unlike atoms of an element gives the sort that its note names. Unless the quantity names an element, that atom can be of another element from one member to the next, as the one that binds comes first. Outside metals each face has its own zero, its vacuum level, so a change of binding energy between faces includes that of their potentials, and spectra wouldn't show it as it stands. Members can differ in their site and coverage, and their own records have the known errors."], "members": [{"member": "SiH4", "note": "1s of surface N bonded to 3 Ga, and to Si of the species; its sort is unchecked against measurements", "r²SCAN": 0.62, "HSE06": 0.63, "PBEsol": 0.55}, {"member": "H2S", "note": "2p3/2 of surface Ga bonded to 3 N, and to S of the species; its sort is unchecked against measurements", "r²SCAN": 0.41, "HSE06": 0.44, "PBEsol": 0.38}, {"member": "HCl", "note": "2p3/2 of surface Ga bonded to 3 N, and to Cl of the species; its sort is unchecked against measurements", "r²SCAN": 0.58, "HSE06": 0.62, "PBEsol": 0.54}], "agreement": {"margin": 0.1, "all methods": {"on_each_member's_sign": {"agree": 3, "disagree": 0}, "on_each_pair's_order": {"agree": 2, "disagree": 0, "too_close_to_tell": 1}}, "HSE06 against r²SCAN": {"on_each_member's_sign": {"agree": 3, "disagree": 0}, "on_each_pair's_order": {"agree": 2, "disagree": 0, "too_close_to_tell": 1}, "mean_difference": 0.0267, "mean_absolute_difference_as_percent_of_the_mean_size": 5.0, "mean_absolute_difference_in_changes_between_members_as_percent_of_their_mean_size": 14.3}, "PBEsol against r²SCAN": {"on_each_member's_sign": {"agree": 3, "disagree": 0}, "on_each_pair's_order": {"agree": 2, "disagree": 0, "too_close_to_tell": 1}, "mean_difference": -0.0467, "mean_absolute_difference_as_percent_of_the_mean_size": 8.7, "mean_absolute_difference_in_changes_between_members_as_percent_of_their_mean_size": 19.0}}}]}